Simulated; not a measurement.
{"formula": "Sc2V2O7", "space_group": "Fd-3m", "property": "band gap and magnetic moments under pressure", "method": {"name": "r²SCAN+U (U = 1 eV on V), from cells of slightly less and more volume with the shape and atoms relaxed, at 0 K", "program": "dft", "known_error": "In our tests of r²SCAN on nine mostly stiff crystals without moments, the gap's dE/d ln V was on average 1.0 eV from the measured one and its dE/dP 7 meV per GPa, though a soft crystal's error per GPa can be many times that, and those tests say nothing of a magnet's slopes."}, "notes": ["The remaining notes are on the crystal's structure and ground state.", "r²SCAN+U can choose the wrong magnetic order, or give one to a crystal that really has none.", "A U can give moments to a compound with one d electron that really has none, as it does the metal SrVO₃, and VO₂, whose ions really pair."], "caution": "Some of these results are doubtful; see the notes after them.", "values": {"gap_slope_with_pressure_meV_per_GPa": -3.2, "gap_slope_with_log_volume_eV": 0.71, "least_direct_gap_slope_with_log_volume_eV": -1.25, "log_moment_slope_with_log_volume": 0.42, "hydrostatic_bulk_modulus_GPa": 223}, "structure": {"origin_choice": 2, "cell": {"a": 9.694}, "sites": [["Sc", "16c", 0, 0, 0], ["V", "16d", 0.5, 0.5, 0.5], ["O", "8a", 0.125, 0.125, 0.125], ["O", "48f", 0.4128, 0.125, 0.125]], "relaxed_in": "r²SCAN+U (U = 1 eV on V)", "starting_structure": "a calculated one from the Alexandria database"}, "ground_state": {"method": "r²SCAN+U", "program": "dft", "energy_above_hull_meV_per_atom": 56, "band_gap_eV": 0.62, "magnetic_order": "ferromagnetic"}, "notes_on_the_results": {"notes": ["With 2% less and more volume (steps of 0.02 in ln V), and the shape and atoms relaxed, in the same magnetic order, the pressure changes by +4.64 and −4.27 GPa, which is a bulk modulus of 223 GPa.", "The r²SCAN+U gap changes by −15 meV when squeezed and by +13 meV when stretched, so dE/d ln V is 0.71 eV and dE/dP is −3.2 meV per GPa.", "The least direct gap changes by +25 meV when squeezed and by −25 meV when stretched, so its dE/d ln V is −1.25 eV and its dE/dP is 5.6 meV per GPa.", "The integral of the spin density's size, which is 0.21 μB per atom, changes by −0.82% when squeezed and by +0.86% when stretched, so d ln m/d ln V is 0.42. The net moment doesn't change.", "A slope of under 1 eV in the volume is within the method's error, so even its sign is unsure.", "The remaining notes are on the crystal's structure and ground state.", "Another structure of this formula, one from the Materials Project in space group C2/m, lies 38 meV per atom below the crystal.", "The gap depends on the magnetic order: on the k-points of the final runs in r²SCAN+U, an order with opposed spins at +5.1 meV per V has a gap about 0.4 eV wider than the given order's."]}, "run_times": {"this_property": ["r²SCAN+U relaxation in a fixed cell, 3 runs (22 atoms, 6×6×6 k-mesh, spin-polarised): from 10 s (1 step) to 19 s (3 steps) on 16 vCPUs (AMD EPYC), summing to 42 s.", "r²SCAN+U single point with band energies, 3 runs (22 atoms, 6×6×6 k-mesh, bands at 22 k-points, spin-polarised): 10 to 12 s each on 16 vCPUs (AMD EPYC), summing to 32 s.", "Together these used 20 vCPU-minutes."]}}